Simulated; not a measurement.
{"formula": "VSe2", "space_group": "P-3m1", "property": "magnetic moments under pressure", "method": {"name": "r²SCAN+rVV10, from cells of slightly less and more volume with the shape and atoms relaxed, at 0 K", "program": "dft", "known_error": "In our tests of r²SCAN on three strongly magnetic metals, the net moment's fall with pressure was within 12% of the measured one in two of them, but three times too small in YFe₂, and in 29 crystals whose d ln m/d ln V was 1 or more, another meta-GGA found no magnetic order in half, and typically differed by a factor of two in the rest."}, "notes": ["Its molecules, chains or layers are only weakly bound to one another, so the modulus, and any slope per GPa, is rough.", "The remaining notes are on the crystal's structure and ground state.", "Without a U, r²SCAN+rVV10 can turn an insulating sulfide or selenide with moments into a metal, as r²SCAN did GaV₄S₈ in our tests, though most such metals had no gap in HSE06 either.", "r²SCAN+rVV10 can give a metal moments that are too large, or that the real one lacks, and can choose the wrong order."], "caution": "The crystal's structure or ground state is in some doubt; see the notes after the results.", "structure": {"cell": {"a": 3.407, "c": 6.127}, "sites": [["V", "1a", 0, 0, 0], ["Se", "2d", "1/3", "2/3", 0.2498]], "relaxed_in": "r²SCAN+rVV10", "starting_structure": "a calculated one from the Materials Project"}, "values": {"log_moment_slope_with_log_volume": 0.49, "hydrostatic_bulk_modulus_GPa": 33.2}, "measured": ["Measured: bulk modulus 46.5 GPa (1T trigonal, 300 K, high-pressure powder x-ray diffraction)."], "ground_state": {"method": "r²SCAN+rVV10", "program": "dft", "energy_above_hull_meV_per_atom": 11, "magnetic_order": "ferromagnetic", "kind_of_order_is_decided_in_this_method": false}, "notes_on_the_results": {"notes": ["With 2% less and more volume (steps of 0.02 in ln V), and the shape and atoms relaxed, in the same magnetic order, the pressure changes by +0.73 and −0.60 GPa, which is a bulk modulus of 33.2 GPa. Each 1% of volume changes a by 0.12% and c by 0.76%.", "The integral of the spin density's size, which is 0.60 μB per atom, changes by −1.02% when squeezed and by +0.93% when stretched, so d ln m/d ln V is 0.49. The net moment changes by −0.003 and +0.003 μB per formula unit.", "The remaining notes are on the crystal's structure and ground state.", "Another structure of this formula, one built by analogy with a form of TaSe₂, in space group R3m, lies 5 meV per atom below the crystal.", "The magnetic order is undecided, since the lowest states are too close to rank with confidence."]}, "run_times": {"this_property": ["r²SCAN+rVV10 relaxation in a fixed cell, 5 runs (3 atoms, 3,993 k-points, spin-polarised): from 17 s (1 step) to 80 s (3 steps) on 16 vCPUs (AMD EPYC), summing to 3.6 min."]}}